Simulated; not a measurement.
{"formula": "MnAl0.75Ga0.25", "space_group": "P4/mmm", "property": "random alloy", "of": {"alloy": "MnAl1-xGax", "x": 0.25}, "method": {"name": "r²SCAN on a special quasirandom cell of 56 atoms, at 0 K and without the entropy of mixing", "program": "The DFT code, and icet 4.0 for the arrangement", "known_error": "We have no test on such alloys, and in our tests on eight alloys of two metals, the mixing energy missed the measured or fitted one by 17 meV per atom on average, and by 48 in Cu–Au."}, "notes": ["The cell's spins were started in the antiferromagnetic order that was found for MnAl. No other start was tried, so a lower state may exist, and a real alloy's spins may be disordered. The mixing energy is taken from each end member's own lowest state, which for MnGa is antiferromagnetic.", "In our tests on metals, r²SCAN made strong magnets' moments 14% too large on average, and gave moments to many that have no magnetic order, which can also shift a mixing energy.", "The distances are means over each shared site's 12 nearest atoms.", "The formation energy is relative to antiferromagnetic δ-Mn (lower in r²SCAN than its usual form), fcc Al and α-Ga."], "structure": {"cell": {"a": 2.778, "c": 3.615}, "sites": [["Mn", "1a", 0, 0, 0], [{"Al": 0.75, "Ga": 0.25}, "1d", 0.5, 0.5, 0.5]], "relaxed_in": "r²SCAN", "starting_structure": "one between the relaxed MnAl and MnGa, both begun in the structure of MnAl, which is a calculated one from the Materials Project"}, "values": {"mixing_energy_meV_per_atom": -1.2, "interaction_parameter_eV_per_shared_site": -0.013, "formation_energy_eV_per_atom": -0.303, "net_spin_moment_μB_per_atom": 0.0, "mean_sizes_of_spin_moments_in_atomic_spheres_μB": {"Mn": 3.24}, "density_g_per_cm3": 5.51, "volume_Å3_per_atom": 13.95, "volume_above_vegards_law_percent": 0.0, "mean_nearest_neighbour_distances_Å": {"Mn–Al": 2.67, "Mn–Ga": 2.67, "Al–Al": 2.77, "Al–Ga": 2.78, "Ga–Ga": 2.82}}, "ground_state": {"method": "r²SCAN", "program": "dft", "energy_above_hull_meV_per_atom": 1}, "notes_on_the_results": {"notes": ["The mixing energy takes the end members on the cell's own k-points, and would be −1.1 meV per atom with them on their usual meshes. In our tests on small cells of metals, the k-points left errors of up to 4 meV per atom in the mixing energy.", "The structure is the supercell's average, in MnAl's symmetry, and the atoms lie up to 0.02 Å from its sites. A learned potential took the relaxation's first steps, and DFT finished it.", "Another structure of this formula, one from Alexandria in space group Pmmm, lies 1 meV per atom below the crystal, which counts as a tie, and has nearly the same volume."]}, "run_times": {"this_property": ["r²SCAN single point, 12 runs: from 3 s (2 atoms, 2,592 k-points, light settings) to 16 s (8 atoms, 648 k-points, spin-polarised, light settings) on 4 vCPUs, summing to 87 s.", "r²SCAN relaxation, 6 runs (spin-polarised): from 5 s (4 atoms, 9×9×9 k-mesh, 4 steps) to 25 s (4 atoms, 800 k-points, 13 steps) on 4 vCPUs, summing to 86 s.", "r²SCAN single point (4 atoms, 1,600 k-points, spin-polarised, light settings): 16 s on 4 vCPUs (Intel Xeon Platinum 8175M).", "r²SCAN single point with band energies (4 atoms, 3,888 k-points, bands at 355 k-points, spin-polarised): 25 s on 4 vCPUs (Intel Xeon 6975P-C).", "The learned potential PET-OMat, first guess at the structure, which DFT may not use (2 atoms): 11 s on 4 vCPUs (Intel Xeon).", "r²SCAN single point, 15 runs: from 4 s (4 atoms, 1,352 k-points, spin-polarised, light settings) to 52 s (4 atoms, 2,100 k-points, spin-polarised) on 4 vCPUs (AMD EPYC), summing to 3.1 min.", "r²SCAN single point, 3 runs (spin-polarised): from 6 s (8 atoms, 700 k-points, light settings) to 4.1 min (56 atoms, 150 k-points) on 16 vCPUs (AMD EPYC), summing to 4.3 min.", "r²SCAN relaxation, 4 runs (spin-polarised): from 13 s (4 atoms, 726 k-points, 6 steps) to 18 s (2 atoms, 3,240 k-points, 5 steps) on 4 vCPUs (AMD EPYC), summing to 61 s.", "r²SCAN relaxation, 3 runs (spin-polarised): from 7 s (4 atoms, 3,888 k-points, 4 steps) to 4.1 min (56 atoms, 4×4×4 k-mesh, 5 steps) on 16 vCPUs (AMD EPYC), summing to 4.4 min.", "r²SCAN single point with band energies (4 atoms, 3,888 k-points, bands at 333 k-points, spin-polarised): 9 s on 16 vCPUs (AMD EPYC).", "The learned potential PET-OMat, relaxations of the shaken end members, with the choice of their supercell (56 atoms): 12 s on 4 vCPUs (Intel Xeon).", "icet and the learned potential PET-OMat, search for a special quasirandom structure, and its relaxation to start DFT from (56 atoms): 17 s on 4 vCPUs (Intel Xeon).", "Together these used 2.9 vCPU-hours.", "Its runs, timed or not, include those on its pure end members."]}}